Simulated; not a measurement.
{"formula": "BaPtF", "space_group": "R-3m", "property": "band gap under pressure", "method": {"name": "r²SCAN, from cells of slightly less and more volume with the shape and atoms relaxed, at 0 K", "program": "dft", "known_error": "In our tests of r²SCAN on nine mostly stiff crystals without moments, the gap's dE/d ln V was on average 1.0 eV from the measured one and its dE/dP 7 meV per GPa, though a soft crystal's error per GPa can be many times that."}, "notes": ["The slopes leave out spin–orbit coupling, which can change them."], "caution": "The crystal's structure or ground state is in some doubt; see the notes after the results.", "structure": {"cell": {"a": 4.382, "c": 25.036}, "sites": [["Ba", "6c", 0, 0, 0.0934], ["Pt", "6c", 0, 0, 0.3346], ["F", "6c", 0, 0, 0.2007]], "relaxed_in": "r²SCAN", "starting_structure": "a calculated one from the Alexandria database"}, "values": {"gap_slope_with_pressure_meV_per_GPa": 21.0, "gap_slope_with_log_volume_eV": -1.57, "least_direct_gap_slope_with_log_volume_eV": -1.42, "hydrostatic_bulk_modulus_GPa": 74.5}, "ground_state": {"method": "r²SCAN", "program": "dft", "energy_above_hull_meV_per_atom": 66, "band_gap_eV": 0.54, "band_gap_with_spin_orbit_eV": 0.49, "magnetic_order": "none"}, "notes_on_the_results": {"notes": ["With 2% less and more volume (steps of 0.02 in ln V), and the shape and atoms relaxed, the pressure changes by +1.56 and −1.42 GPa, which is a bulk modulus of 74.5 GPa. Each 1% of volume changes a by 0.26% and c by 0.49%.", "The r²SCAN gap changes by +33 meV when squeezed and by −30 meV when stretched, so dE/d ln V is −1.57 eV and dE/dP is 21.0 meV per GPa.", "The least direct gap changes by +29 meV when squeezed and by −28 meV when stretched, so its dE/d ln V is −1.42 eV and its dE/dP is 19.1 meV per GPa.", "The remaining notes are on the crystal's structure and ground state.", "In our tests on compounds of Rh, Ir, Pd, Pt or Au with oxygen or a halogen, so narrow a gap in r²SCAN was typically 45 to 65% narrower than HSE06's, which may itself be too wide."]}, "run_times": {"this_property": ["r²SCAN relaxation in a fixed cell, 5 runs (6 atoms, 338 k-points): from 8 s (1 step) to 14 s (4 steps) on 4 vCPUs (AMD EPYC), summing to 55 s.", "r²SCAN single point with band energies, 3 runs (6 atoms, 196 k-points, bands at 40 k-points): 8 to 9 s each on 4 vCPUs (AMD EPYC), summing to 26 s.", "Together these used 5.4 vCPU-minutes."]}}